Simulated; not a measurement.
{"formula": "Cu2MoSe4", "space_group": "P-42m", "property": "point defect", "of": {"defect": "interstitial Mo"}, "method": {"name": "HSE06 supercell at one k-point, with the atoms held where r²SCAN+rVV10 left them after a search in PBEsol, and corrected for its size", "program": "VASP 6.6.1, with our DFT code for the band gap and the permittivities, and pydefect 0.10.1 for the correction"}, "notes": ["Charges from +4 to −2 were calculated, in a supercell of 56 atoms whose images lie 11.0 Å apart. There, at one mean-value k-point, away from Γ, VASP relaxed 26 defect structures with PBEsol, and then, with r²SCAN+rVV10, the best at each charge that the defect held. A relaxation stops, often at its first step in the second functional, once it is predicted to gain under 4 meV more in the first or 8 meV in the second, and that gain is counted. One that runs out of steps may have up to 50 meV left. The size correction (after Kumagai and Oba) uses a static permittivity of 6.4 to 8.6 by axis.", "VASP then ran HSE06 on five of the defect's structures and on the perfect cell, with the atoms held. Those are the states that were stable in r²SCAN or might become so, with any other spin that lay lowest in PBEsol but that neither of the two could hold, and the hybrid hasn't tested any other charge. The valence-band top is the perfect cell's highest level, moved by r²SCAN's step from its k-point to the true top, and the gap of 1.4 eV is HSE06's by our DFT code.", "Where Mo has a partly filled d or f shell, its levels are less sure, since its structures and spins come from semilocal functionals, and a hybrid too can misplace such a shell.", "Each charge's spin was chosen at a k-point that splits degenerate levels, and in PBEsol unless another came close there, so a higher one may be the true one. Only its likeliest places were calculated, so a lower one may have been missed. Only the nearest neighbours are listed, so longer bonds may be left out.", "The remaining notes are on the crystal's structure and ground state.", "r²SCAN+rVV10 puts Cu's and Ag's filled d levels too high, so such a compound's gap is typically 0.6 to 1.1 eV too narrow, and can close."], "caution": "Some of these results are doubtful; see the notes after them.", "values": {"host_band_gap_eV": 1.35, "stable_charges": null, "transition_levels": [{"charges": "+2/+1", "above_valence_band_eV": 0.34, "below_conduction_band_eV": 1.01}, {"charges": "+1/0", "above_valence_band_eV": 1.07, "below_conduction_band_eV": 0.28}, {"charges": "0/-1", "above_valence_band_eV": null, "below_conduction_band_eV": null}]}, "structure": {"cell": {"a": 5.497, "c": 5.48}, "sites": [["Cu", "2e", 0.5, 0, 0], ["Mo", "1a", 0, 0, 0], ["Se", "4n", 0.2441, 0.2441, 0.2566]], "relaxed_in": "r²SCAN+rVV10", "starting_structure": "a calculated one from the Alexandria database"}, "ground_state": {"method": "r²SCAN+rVV10", "program": "our DFT code", "energy_above_hull_meV_per_atom": 45, "magnetic_order": "none"}, "notes_on_the_results": {"notes": ["A carrier is widely spread in the hybrid. In so small a cell its exchange with itself and the size correction then make its level too deep, so that isn't settled.", "As the Fermi level rises through the gap, the defect's charge seems to go from +2 to +1, then 0, then −1. (+2/+1) lies 0.34 eV above the valence-band top and 1.01 eV below the conduction-band bottom. (+1/0) lies 1.07 eV above the valence-band top and 0.28 eV below the conduction-band bottom. (0/−1) isn't settled, and came out 1.32 eV above the valence-band top and 0.03 eV below the conduction-band bottom.", "Counting from the valence-band top, the study from r²SCAN+rVV10's energies, in the same gap, has (+2/+1) at 0.17 eV; (+1/0) at 0.82 eV.", "At a charge of +2, with two unpaired electrons and 74% of the atoms' spin on two Mo, it has 1 Mo at 2.41 Å, 4 Se at 2.55 to 2.67 Å and 2 Cu at 2.71 Å, and one Mo atom has moved 2.1 Å off its site. At a charge of +1, with one unpaired electron and 81% of the atoms' spin on two Mo, it has 1 Mo at 2.58 Å, 6 Se at 2.60 to 2.80 Å and 2 Cu at 2.67 Å. At a charge of 0, it has 1 Mo at 2.45 Å, 6 Se at 2.59 to 2.79 Å and 2 Cu at 2.70 Å. At a charge of −1, with three unpaired electrons and 71% of the atoms' spin on two Mo, it has 6 Se at 2.61 to 2.72 Å, 2 Cu at 2.67 Å and 1 Mo at 2.71 Å.", "At a charge of −1 a carrier has a wide orbital, which in so small a cell gains up to 0.10 eV too much by exchange with itself, so it may be bound that much less.", "In r²SCAN another spin lay about as low at a charge of +2. The hybrid may not have been run with that spin, so such a charge may be more stable than it seems here.", "The remaining notes are on the crystal's structure and ground state.", "Another structure of this formula, one built by analogy with a form of Cu₂WSe₄, in space group I-42m, lies 8 meV per atom below the crystal."], "on_the_method": {"known_error": "This sort of defect wasn't checked systematically, but donors' levels deeper than 0.1 eV were 0.3 eV from measured ones on average, and anion vacancies' 0.5 eV."}}, "run_times": {"this_property": ["Our DFT code, r²SCAN single point, 2 runs (7 atoms): 7 s (54 k-points) and 14 s (250 k-points) on 4 vCPUs (AMD EPYC).", "Our DFT code, r²SCAN single point with band energies, 4 runs (7 atoms): from 11 s (108 k-points, bands at 4 k-points) to 22 s (128 k-points, bands at 99 k-points) on 4 vCPUs, summing to 61 s.", "Our DFT code, HSE06 single point with band energies (7 atoms, 5×5×5 k-mesh, bands at 6 k-points): 60 s on 16 vCPUs (AMD EPYC).", "Our DFT code, r²SCAN DFPT Γ-point phonons, permittivity and Born charges with their ground state (7 atoms, 128 k-points, further k-points of its own for the field's response): 34 s on 16 vCPUs (AMD EPYC).", "pydefect, finite-size charge corrections, 37 runs: 2 to 4 s each on 4 vCPUs, summing to 86 s.", "Its runs, timed or not, include those on the perfect crystal, and the semilocal search for the defect's structures."]}}